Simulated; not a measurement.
{"formula": "CuAg9", "space_group": "Cmmm", "property": "optical response and colour of a metal", "method": {"name": "r²SCAN", "program": "dft", "known_error": "In our tests on 21 metals, its reflectance near 633 nm missed the measured one by 4 percentage points in the median, but by 19 to 28 in copper, TiN and AuAl₂, and in an earlier test by 38 in VN."}, "notes": ["The spectrum is that of independent particles, without local fields or spin–orbit coupling. The free electrons' damping isn't calculated, but taken as 0.1 eV. The transitions between bands are smeared by 0.1 eV, and their lifetimes, which would smooth peaks and dips, are left out.", "A reflectance is a flat surface's at normal incidence, and the colour is that of its mirror reflection in daylight. They and ε are means over polarisations. The film is free-standing and has that mean ε, and the sunlight is AM1.5G. The sphere is far smaller than the wavelength, and a value for a range is a mean over photon energy.", "r²SCAN puts the filled d bands of Ag too high, so any transitions from them begin too low, in a true metal by some tenths of an eV.", "The lowest plasmon is taken as the first energy at which ε₁ rises through zero with an ε₂ under 2, or under 5 if that zero is sharp. The strongest peak of energy loss can lie far higher."], "structure": {"cell": {"a": 4.068, "b": 20.311, "c": 4.054}, "sites": [["Cu", "2a", 0, 0, 0], ["Ag", "2c", 0.5, 0, 0.5], ["Ag", "4i", 0, 0.1986, 0], ["Ag", "4i", 0, 0.4043, 0], ["Ag", "4j", 0, 0.0957, 0.5], ["Ag", "4j", 0, 0.3015, 0.5]], "relaxed_in": "r²SCAN", "starting_structure": "a calculated one from the Open Quantum Materials Database"}, "values": {"unscreened_plasma_energy_of_free_electrons_eV": 8.91, "least_unscreened_plasma_energy_over_polarisations_eV": 8.83, "polarisation_of_plasmon_and_onset": "none, as they are those of the mean ε", "lowest_plasmon_eV": 7.16, "interband_onset_eV": null, "reflectance_percent": {"450 nm": 76, "550 nm": 92, "633 nm": 97, "650 nm": 97}, "permittivity_at_633_nm": {"ε1": -16, "ε2": 1.2}, "interband_ε2": {"0.5 eV": 6.1, "0.75 eV": 1.5, "1 eV": 0.6, "1.25 eV": 0.3, "1.5 eV": 0.17, "2 eV": 0.14, "3 eV": 1.6, "5 eV": 4.1}, "plasmonic_quality_−ε1/ε2_at_633_nm": 14, "colour_CIELAB": {"L*": 97, "a*": 0, "b*": 11, "C*": 11}, "sunlight_absorbed_by_an_opaque_piece_percent": 9, "daylight_through_a_10_nm_film_percent": 60, "width_of_hyperbolic_range_eV": 0.0, "absorption_of_a_small_sphere_in_water_um2_per_um3": {"400 to 700 nm": 50, "700 to 1350 nm": 0.38}, "mean_interband_ε2_from_800_to_2500_nm": 1.2}, "ground_state": {"method": "r²SCAN", "program": "dft", "energy_above_hull_meV_per_atom": 40, "magnetic_order": "none"}, "notes_on_the_results": {"notes": ["The free electrons' plasma energy is 8.91 eV (8.9 along a, 8.8 along b and 9.0 along c). The mean ε₁ first rises through zero at 3.42 eV, but with an ε₂ of 2.7 that is too damped to count as a plasmon. With such a loss a zero counts only if its width is under a fifth of its energy, and this one's width is 0.88 eV. The lowest zero that is sharp, or has little loss, is the plasmon at 7.16 eV. By axis, the lowest plasmons are: 7.16 eV (a zero at 3.41 eV is too damped) along a, none under 8 eV (a zero at 3.44 eV is too damped) along b and 7.17 eV (a zero at 3.41 eV is too damped) along c.", "Up to 8 eV, the mean ε₂ of the transitions between bands has a local peak of 5.6 at 4.0 eV. It is already over 1 at 0.3 eV, the lowest energy that is looked at, so no onset is given. But it falls under 1 higher up. Counting only energies below 5 eV, it stays there longest from 0.86 eV, and that stretch ends at 2.28 eV. A clear window, in which it stays under 1 just above the plasmon, is looked for only where the plasmon lies under 5 eV.", "Between 0.5 and 5 eV, a small sphere of it in water absorbs with its most prominent peak at 3.03 eV, where its cross-section for each volume is 176 μm² per μm³ and ε is −3.4 + 1.7i. The sphere's plasmon needs ε₁ near −3.5 and a small ε₂.", "The remaining notes are on the crystal's structure and ground state.", "Another structure of this formula, one from OQMD in space group P4/mmm, lies 10 meV per atom below the crystal."]}, "run_times": {"this_property": ["r²SCAN single point with independent-particle optics (10 atoms, 432 k-points, 216-point k-mesh for the optics, 150 bands, k·p interpolation between the k-points): 3.4 min on 4 vCPUs (Intel Xeon)."]}}